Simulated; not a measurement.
{"formula": "Ti3VCo2", "space_group": "P4/mmm", "property": "orbital make-up of the electronic states", "method": {"name": "r²SCAN, with Löwdin's projections of the states", "program": "our DFT code", "known_error": "In our tests on 61 crystals, our DFT code and VASP agreed within 0.05 eV on a centre and 1 point on a share nine times in ten, but another choice of orbitals often changes a share by 10 to 60% of itself, and typically moves a centre by 0.1 eV, or by 0.3 for an early metal's d and 0.7 for a metal's p."}, "notes": ["Our DFT code projects the states on free atoms' orbitals, made orthogonal by Löwdin's method, and our own script averages over energy, so counts and shares are approximate.", "A shell's centre is the mean energy of the middle 80% of its filled states, over all its element's atoms, and its marks are the means around their 10% and 90% points. Its count includes its share of the bonds, so a formally empty shell has one too.", "Energies are from the Fermi level, and states are counted down to −12 eV, or −17 for Ti 3d and V 3d. A shell may have gaps between its marks, so its centre is a mean and needn't be a level. Weight in a distant band can pull a mark far out, and the centre too.", "Densities of states are of both spins, and are converged to about 5%, except beside narrow peaks and in dips. Those at the Fermi level are averaged over about 0.1 eV, so beside a steep edge they take in its tail.", "The rest of the states lies in shells that aren't named, such as most elements' outer s, or in no orbital, as between the atoms. Most metals' empty p shells aren't projected on, so their neighbours' counts and shares take in part of that weight.", "The remaining notes are on the crystal's structure and ground state.", "r²SCAN puts the magnetic metals Cr, Fe and Co too low in energy beside many of their compounds, so one that has been made can seem unstable, most of all where that element is among its competing phases.", "r²SCAN can give a metal moments that are too large, or that the real one lacks, and can choose the wrong order."], "values": {"filled_shells": {"Ti 3d": {"electrons_per_atom": 3.0, "centre_eV": -1.87, "lower_mark_eV": -3.7, "upper_mark_eV": -0.3}, "V 3d": {"electrons_per_atom": 4.0, "centre_eV": -1.21, "lower_mark_eV": -2.7, "upper_mark_eV": -0.2}, "Co 3d": {"electrons_per_atom": 7.8, "centre_eV": -2.47, "lower_mark_eV": -3.8, "upper_mark_eV": -1.3}}, "states_at_the_fermi_level_per_eV_per_atom": 0.9, "mean_states_per_eV_per_atom_in_ranges_from_the_fermi_level": {"−1.5 to 0 eV": 1.13, "−0.3 to 0 eV": 0.98, "0 to 0.3 eV": 0.77, "0 to 1.5 eV": 1.12}, "shares_at_the_fermi_level_percent": {"Ti 3d": 52, "V 3d": 23, "Co 3d": 10, "the rest": 15}, "states_at_the_fermi_level_per_eV_per_atom_of_its_element": {"Ti 3d": 0.94, "V 3d": 1.26, "Co 3d": 0.26}}, "structure": {"cell": {"a": 3.014, "c": 9.239}, "sites": [["Ti", "1a", 0, 0, 0], ["Ti", "2g", 0, 0, 0.3234], ["V", "1d", 0.5, 0.5, 0.5], ["Co", "2h", 0.5, 0.5, 0.1567]], "relaxed_in": "r²SCAN", "starting_structure": "a calculated one from the Alexandria database"}, "ground_state": {"method": "r²SCAN", "program": "our DFT code", "energy_above_hull_meV_per_atom": 34, "magnetic_order": "ferrimagnetic"}, "notes_on_the_results": {"notes": ["Within 1.5 eV of the Fermi level the density of states, per eV and atom and averaged over about 0.1 eV, is highest (1.94) at +1.35 eV. Within 1.5 eV of the Fermi level it is lowest (0.60) at +0.35 eV."]}, "run_times": {"this_property": ["Our DFT code, r²SCAN single point with density of states (6 atoms, 576 k-points, 3,388-point k-mesh for the density of states, spin-polarised): 35 s on 16 vCPUs (AMD EPYC)."]}}